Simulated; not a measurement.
{"formula": "AgAs2O6", "space_group": "C2/m", "property": "effective masses", "method": {"name": "r²SCAN without spin–orbit coupling or phonons, as the bare bands' conductivity masses, averaged over each edge's carriers at 300 K", "program": "The DFT code and BoltzTraP2 26.3.1", "known_error": "We have no test on magnets, whose masses depend strongly on the functional."}, "notes": ["A carrier's mass is the harmonic mean over directions.", "The distance to the next band is the least at one k-point, among the states within 0.1 eV of the edge.", "The moments are held in their order, which a real crystal may have lost at 300 K. Another order, even of nearly the same energy, can halve or double a heavy mass.", "Values are capped at 50 mₑ. A heavier mass is only rough, and the interpolation's noise can make it far too light.", "The remaining notes are on the crystal's structure and ground state.", "r²SCAN can choose the wrong magnetic order, or give one to a crystal that really has none."], "caution": "Some of these results are doubtful; see the notes after them.", "structure": {"cell": {"a": 4.834, "b": 8.463, "c": 4.86, "beta": 95.47}, "sites": [["Ag", "2a", 0, 0, 0], ["As", "4h", 0, 0.3299, 0.5], ["O", "4i", 0.3567, 0, 0.2917], ["O", "8j", 0.2088, 0.1877, 0.7113]], "relaxed_in": "r²SCAN", "starting_structure": "a calculated one, made by putting other elements into a structure from the Materials Project or the Crystallography Open Database and relaxing it with the learned potential PET-OMat"}, "values": {"electron_mass_mₑ": 1.4, "electron_masses_by_direction_mₑ": {"at 18° from [10−1]": 0.97, "along b": 1.3, "at 19° from [101]": 2.5}, "electron_density_of_states_mass_mₑ": 2.3, "effective_density_of_conduction_states_at_300_K_per_cm3": 9e+19, "distance_to_the_next_conduction_band_of_its_spin_eV": 2.61, "hole_mass_mₑ": 1.3, "hole_masses_by_direction_mₑ": {"at 16° from [10−1]": 0.73, "along b": 0.99, "at 16° from [101]": "over 50"}, "hole_density_of_states_mass_mₑ": 3.4, "effective_density_of_valence_states_at_300_K_per_cm3": 1.6e+20, "distance_to_the_next_valence_band_of_its_spin_eV": 0.22}, "ground_state": {"method": "r²SCAN", "program": "dft", "energy_above_hull_meV_per_atom": 7, "magnetic_order": "antiferromagnetic", "kind_of_order_is_decided_in_this_method": false}, "notes_on_the_results": {"notes": ["Holes: 0.73 mₑ at 16° from [10−1], 0.99 along b and 110 at 16° from [101], with a harmonic mean of 1.26. Their density-of-states mass, with all bands and valleys, is 3.37 mₑ. At the edge's own wavevector, the next band of its spin lies 0.29 eV lower. Among the states within 0.1 eV of the edge, that vertical distance falls to about 0.22 eV.", "The gap of these bands, 0.19 eV, is well under HSE06's, 1.56, so their edges may be other states than the real ones, or have other shapes.", "The magnetic cell is twice as large as the crystal's primitive cell. That folds the bands, so the next band can be the same one, brought from another wavevector.", "The remaining notes are on the crystal's structure and ground state.", "The crystal's relaxation began in space group P-31m with 9 atoms in the primitive cell, and didn't keep that symmetry.", "The crystal lies 7 meV per atom above another structure of this formula, one from our own calculations in space group C2/c.", "The magnetic order is undecided, since the states that were compared may fill their orbitals differently.", "Against the structure on which the magnetic orders were first compared, the lowest one's relaxation strains the crystal by up to 5.0% and shifts atoms by up to 0.10 Å.", "Without a U, the gap in r²SCAN of a compound with moments on an open d shell can be several times too narrow."]}, "run_times": {"this_property": ["r²SCAN single point with band energies, 6 runs (18 atoms, 500 k-points, spin-polarised): from 20 s (bands at 1 k-point) to 44 s (bands at 320 k-points) on 16 vCPUs (AMD EPYC), summing to 3.5 min.", "BoltzTraP2, band interpolation and Boltzmann transport (18 atoms, 8 bands, 571 irreducible k-points): 8 s on 4 vCPUs (Intel Xeon).", "Together these used 56 vCPU-minutes."]}}